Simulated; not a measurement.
{"formula": "SrPdIrO6", "space_group": "P-31c", "property": "electronic permittivity and Born charges", "method": {"name": "HSE06 perturbation theory, with the ions held, on the structure from r²SCAN, in its magnetic order", "program": "dft", "known_error": "In our tests of HSE06 on 15 magnetic insulators, beside four in which it gave no value or didn't finish, the electronic permittivity was typically 6% from the measured one, and no crystal's mean error was much over 10%, except in two compounds of Eu, whose values were 20 and 51% too high, but no tested crystal had a moment on a 4d or 5d metal."}, "notes": ["The indices and the reflectance, at normal incidence, hold well below the gap and above the vibrations, and the polarisability is by Clausius and Mossotti's relation. A single permittivity is a mean over directions, and the single index and the reflectance follow from the mean electronic permittivity. The principal indices are listed lowest first, and the birefringence is their spread.", "Tensors have x along a and y in the plane of a and b, and a Born tensor is that of the atom at its site's listed position, with a row for each direction of the field.", "The structure's stability wasn't tested in HSE06.", "The values leave out spin–orbit coupling.", "The remaining notes are on the crystal's structure and ground state.", "The magnetic orders were compared without spin–orbit coupling, which is strong on Ir, and can change which is lowest.", "r²SCAN can choose the wrong magnetic order, or give one to a crystal that really has none."], "caution": "Some of these results are doubtful; see the notes after them.", "structure": {"cell": {"a": 5.199, "c": 10.728}, "sites": [["Sr", "2b", 0, 0, 0], ["Pd", "2c", "1/3", "2/3", 0.25], ["Ir", "2d", "2/3", "1/3", 0.25], ["O", "12i", 0.0093, 0.3746, 0.6504]], "relaxed_in": "r²SCAN", "starting_structure": "a calculated one from the Alexandria database"}, "values": {"electronic_permittivity": 6.76, "refractive_index": 2.6, "principal_refractive_indices": [1.926, 2.878, 2.878], "birefringence": 0.952, "reflectance_below_the_gap": 0.198, "electronic_polarisability_Å3_per_formula_unit": 19.7, "electronic_permittivity_tensor": [[8.28, 0, 0], [0, 8.28, 0], [0, 0, 3.71]], "born_charges_e": [{"site": "Sr", "mean": 2.96, "tensor": [[2.46, -0.37, 0], [0.37, 2.46, 0], [0, 0, 3.97]]}, {"site": "Pd", "mean": 4.14, "tensor": [[5.73, 0, 0], [0, 5.73, 0], [0, 0, 0.95]]}, {"site": "Ir", "mean": 6.55, "tensor": [[8.12, 0, 0], [0, 8.12, 0], [0, 0, 3.39]]}, {"site": "O", "mean": -2.27, "tensor": [[-3.72, -1.86, -0.6], [-0.39, -1.72, -0.89], [-0.01, -0.66, -1.39]]}]}, "ground_state": {"method": "r²SCAN", "program": "dft", "energy_above_hull_meV_per_atom": 0, "magnetic_order": "antiferromagnetic"}, "notes_on_the_results": {"notes": ["Where the gap without exact exchange is narrow or closed, as it is here, HSE06's electronic permittivity can be far off.", "The remaining notes are on the crystal's structure and ground state.", "Without a U, the gap in r²SCAN of a compound with moments on an open d shell can be several times too narrow."]}, "run_times": {"this_property": ["HSE06 single point (18 atoms, 48 k-points, spin-polarised): 60 s on 16 vCPUs (AMD EPYC).", "HSE06 DFPT permittivity and Born charges with their ground state (18 atoms, 48 k-points, further k-points of its own for the field's response, spin-polarised): 6.0 min on 32 vCPUs (AMD EPYC).", "Together these used 3.5 vCPU-hours."]}}